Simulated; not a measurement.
{"formula": "Ca2GaRhO5", "space_group": "Cmc2_1", "property": "large polarons", "method": {"name": "r²SCAN, by Fröhlich's model and Feynman's solution of it, from the band masses, the Born charges and the vibrations at Γ", "program": "dft", "known_error": "In our tests on six simple semiconductors and halides, the electrons' coupling lay within 20% of the value that follows from measurements in five (listed by Devreese, arXiv:cond-mat/0004497) and was half of it in CuCl (whose measured phonon we took from memory), and holes, edges of d or f bands and compounds of Pb, Bi or Po weren't tested."}, "notes": ["Masses are in electron masses, at the polar phonons' energy from each band edge, and α is the Fröhlich coupling. The model leaves out short-range forces, which can trap a carrier whatever its α.", "Here k is in the reciprocal vectors of the cell that is given.", "The remaining notes are on the crystal's structure and ground state.", "In our tests on compounds of Rh, Ir, Pd, Pt or Au with oxygen or a halogen, the gap in r²SCAN was typically 30 to 50% narrower than HSE06's, which may itself be too wide."], "structure": {"cell": {"a": 3.219, "b": 12.875, "c": 10.188}, "sites": [["Ca", "4a", 0, 0.0976, 0], ["Ca", "4a", 0, 0.1455, 0.3691], ["Ga", "4a", 0, 0.466, 0.2206], ["Rh", "4a", 0, 0.2193, 0.642], ["O", "4a", 0, 0.0616, 0.6294], ["O", "4a", 0, 0.2726, 0.011], ["O", "4a", 0, 0.3085, 0.2651], ["O", "4a", 0, 0.3823, 0.6697], ["O", "4a", 0, 0.4961, 0.8931]], "relaxed_in": "r²SCAN", "starting_structure": "a calculated one from the Alexandria database"}, "values": {"electron_frohlich_coupling": 2.29, "electron_polaron_binding_meV": 136, "electron_polaron_mass_m_e": 1.7, "hole_frohlich_coupling": null, "hole_polaron_binding_meV": null, "hole_polaron_mass_m_e": null, "mean_longitudinal_polar_phonon_meV": 59}, "ground_state": {"method": "r²SCAN", "program": "dft", "energy_above_hull_meV_per_atom": 28, "magnetic_order": "none"}, "notes_on_the_results": {"notes": ["ε∞ is 4.95 and ε₀ is 14.2, and 1/ε∞ − 1/ε₀, as a mean over directions, is 0.133. The longitudinal polar modes that screen most lie between 29 and 84 meV.", "Electrons, at Γ: the conductivity mass is 0.99, and α uses ⟨√m⟩² = 1.2. Summed over the polar modes, α is 2.29, and with a mean phonon of 58 meV the length √(ħ/2mω) is 7.5 Å. The polaron is bound by 136 meV, and its mass is 1.7. With the band's anisotropy, the coupling is taken to add to the polaron's mass as α = 2.76 would in a round band. By direction and band, the masses run from about 0.47 to 2.4 or more, so one mass stands for them only roughly. Another valley at a point near k = (0.34, 1, 0), 0.05 eV further from the gap, is left out.", "Holes, at Γ: the conductivity mass is 3.8, and α uses ⟨√m⟩² = 3.9. Summed over the polar modes, α is 4.10, and with a mean phonon of 59 meV the length √(ħ/2mω) is 4.1 Å. The polaron is bound by 255 meV, and its mass is 10. So heavy a carrier, with so short a length, may really be a small polaron, which this model doesn't describe. None of these numbers for the holes counts as a value, since in r²SCAN another valley at a point near k = (0.47, 0, 0), or a flat stretch of the band, lies within 0.05 eV of their edge, and the model leaves that out."]}, "run_times": {"this_property": ["r²SCAN DFPT Γ-point phonons, permittivity and Born charges with their ground state (18 atoms, 96 k-points, further k-points of its own for the field's response): 91 s on 16 vCPUs (AMD EPYC).", "r²SCAN single point with band energies (18 atoms, 81 k-points, bands at 56 k-points): 12 s on 16 vCPUs (AMD EPYC).", "r²SCAN single point with band energies, 6 runs (18 atoms, 81 k-points): from 11 s (bands at 7 k-points) to 67 s (bands at 39 k-points) on 4 vCPUs, summing to 3.0 min.", "Together these used 39 vCPU-minutes."]}}